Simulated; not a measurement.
{"formula": "Zn4Ga2Al", "space_group": "R-3m", "property": "plasma frequency and Fermi velocity", "method": {"name": "r²SCAN", "program": "The DFT code and BoltzTraP2 26.3.1", "known_error": "In our tests on 28 metals, its plasma frequencies missed the measured ones by 13% in the median and were mostly too high, most of all in the magnets Fe and FeSn, at 1.7 and 2.6 times the measured."}, "notes": ["BoltzTraP2 interpolated the bands from 4296 irreducible k-points. The sums over the Fermi surface are at 300 K, without spin–orbit coupling. The plasma frequency is Drude's, unscreened. All electrons are taken to have one mean free path λ, which isn't calculated. Correlations that make electrons heavier are left out."], "values": {"plasma_frequency_eV": 9.25, "rms_fermi_velocity_1e5_m_per_s": 13.4, "resistivity_times_mean_free_path_1e-16_ohm_m2": 8.24, "lowest_plasma_frequency_eV": 8.85, "highest_plasma_frequency_eV": 9.98, "resistivity_times_mean_free_path_along_best_axis_1e-16_ohm_m2": 7.82, "resistivity_times_mean_free_path_along_worst_axis_1e-16_ohm_m2": 8.46}, "structure": {"cell": {"a": 2.799, "c": 49.21}, "sites": [["Zn", "6c", 0, 0, 0.1447], ["Zn", "6c", 0, 0, 0.2879], ["Ga", "6c", 0, 0, 0.2351], ["Al", "3a", 0, 0, 0]], "relaxed_in": "r²SCAN", "starting_structure": "a calculated one from the Alexandria database"}, "ground_state": {"method": "r²SCAN", "program": "dft", "energy_above_hull_meV_per_atom": 90, "magnetic_order": "none"}, "notes_on_the_results": {"notes": ["The plasma frequency is 8.85 eV in the ab plane and 9.98 along c, with a root mean square of 9.25. On their own k-mesh, these sums have 0.29 states per eV and atom at the Fermi level.", "The resistivity times λ is 8.46 × 10⁻¹⁶ Ω m² in the ab plane and 7.82 along c, with a harmonic mean of 8.24."]}, "run_times": {"this_property": ["r²SCAN single point with band energies (7 atoms, 392 k-points, bands at 70 k-points): 16 s on 4 vCPUs (Intel Xeon).", "r²SCAN single point with band energies, 12 runs (7 atoms, 392 k-points): from 6 s (bands at 320 k-points) to 23 s (bands at 1,074 k-points) on 16 vCPUs, summing to 1.9 min.", "BoltzTraP2, band interpolation and Boltzmann transport, 4 runs (7 atoms, 7 bands): from 11 s (70 irreducible k-points) to 20 s (1,500 irreducible k-points) on 4 vCPUs (AMD EPYC), summing to 54 s.", "BoltzTraP2, band interpolation and Boltzmann transport (7 atoms, 7 bands, 4,296 irreducible k-points): 75 s on 32 vCPUs (AMD EPYC).", "Together these used 76 vCPU-minutes."]}}